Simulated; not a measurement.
{"formula": "AlF3", "space_group": "Cmcm", "property": "electric field gradients and quadrupole couplings", "method": {"name": "r²SCAN", "program": "dft", "known_error": "In our tests on 74 crystals, 83 quadrupole couplings of various elements lay typically 10% from the measured ones, and within 25% four times in five, though small ones can be far off."}, "notes": ["The gradients are for atoms at rest. Vzz is the tensor's principal value of largest size. A coupling is the size of eQVzz/h, for the isotope's tabulated quadrupole moment Q (Stone, IAEA, INDC(NDS)-0833, 2021). A site's number counts its element's sites in the structure's order.", "The remaining notes are on the crystal's structure and ground state.", "A real form can lie above another if it is made at high pressure or temperature. DFT can also misrank two forms, as r²SCAN puts rutile above anatase, and hcp Co above bcc.", "The gap of a halide in r²SCAN is typically 25 to 35% too narrow, by our tests."], "values": {"sites": {"Al1": {"Vzz_1e21_V_per_m2": -0.29, "asymmetry": 0.12, "Vzz_axis": "at 45° to its shortest bond (to F)", "isotope": "27Al", "quadrupole_coupling_size_MHz": 1.03, "highest_NQR_line_MHz": 0.31}, "Al2": {"Vzz_1e21_V_per_m2": -0.3, "asymmetry": 0.46, "Vzz_axis": "at 44° to its shortest bond (to F)", "isotope": "27Al", "quadrupole_coupling_size_MHz": 1.07, "highest_NQR_line_MHz": 0.309}, "F1": {"Vzz_1e21_V_per_m2": 12.2, "asymmetry": 0.11}, "F2": {"Vzz_1e21_V_per_m2": 11.6, "asymmetry": 0.16}, "F3": {"Vzz_1e21_V_per_m2": 12.2, "asymmetry": 0.04}, "F4": {"Vzz_1e21_V_per_m2": 11.4, "asymmetry": 0.17}}}, "structure": {"cell": {"a": 6.927, "b": 11.936, "c": 7.083}, "sites": [["Al", "4a", 0, 0, 0], ["Al", "8d", 0.25, 0.25, 0], ["F", "4c", 0, 0.0274, 0.25], ["F", "8f", 0, 0.2861, 0.0355], ["F", "8g", 0.2223, 0.7269, 0.25], ["F", "16h", 0.1841, 0.1051, 0.5313]], "relaxed_in": "r²SCAN", "starting_structure": "a measured one from the Crystallography Open Database"}, "ground_state": {"method": "r²SCAN", "program": "dft", "energy_above_hull_meV_per_atom": 8, "magnetic_order": "none"}, "notes_on_the_results": {"notes": ["By Löwdin's projections, Al1's p orbital along the axis of Vzz holds 0.35 electrons, and the two across it 0.34 each on average; Al2's p orbital along the axis of Vzz holds 0.35 electrons, and the two across it 0.34 each on average. These counts move charge from anions to cations, so they compare only between sites with like neighbours, and to about 0.03 electron. In our tests an imbalance of under 0.2 electron followed the gradient poorly.", "The remaining notes are on the crystal's structure and ground state.", "The crystal lies 8 meV per atom above another structure of this formula, a measured one (COD 1000467) in space group R-3c."]}, "run_times": {"this_property": ["r²SCAN single point with electric field gradients (24 atoms, 128 k-points): 10 s on 4 vCPUs (AMD EPYC).", "r²SCAN single point (24 atoms, 128 k-points): 20 s on 4 vCPUs (AMD EPYC).", "Together these used 2.0 vCPU-minutes."]}}